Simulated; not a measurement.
{"formula": "RuSeS", "space_group": "Pmn2_1", "property": "refractive index and optical absorption", "method": {"name": "r²SCAN by independent particles, moved to HSE06's gap, without excitons, local fields, phonons or spin–orbit coupling", "program": "dft", "known_error": "In our tests on 54 crystals with direct gaps over 1.2 eV, it missed the refractive index measured below the gap by 3% on average, while Abbe numbers were about a quarter too high, and absorption near the edge was often only half the measured."}, "notes": ["The onsets share the error of HSE06's gap. In our tests on 13 compounds of Ru, Rh or Os without moments, to which it gave under 2.3 eV, HSE06's gap was always wider than the measured one, by 0.35 eV on average.", "Coordinates of k are in the reciprocal axes of the conventional cell."], "caution": "Some of these results are doubtful; see the notes after them.", "values": {"refractive_index_at_long_wavelengths": 3.72, "electronic_permittivity": 13.8, "refractive_index_at_589_nm": 4.59, "refractive_index_at_589_nm_by_polarisation": {"along a": 4.27, "along b": 5.04, "along c": 4.45}, "birefringence_at_long_wavelengths": 0.283, "birefringence_at_589_nm": 0.77, "abbe_number": null, "onset_of_direct_absorption_at_1_per_μm_eV": 2.11, "onset_above_band_gap_eV": 0.58, "onset_of_direct_absorption_at_10_per_μm_eV": 2.34, "direct_absorption_at_589_nm_per_μm": 0.86, "efficiency_of_an_ideal_solar_cell_0.5_μm_thick_by_direct_absorption_percent": 13.6}, "structure": {"cell": {"a": 3.67, "b": 4.741, "c": 5.819}, "sites": [["Ru", "2a", 0, 0.2365, 0], ["Se", "2a", 0, 0.4542, 0.3801], ["S", "2a", 0, 0.0464, 0.6253]], "relaxed_in": "r²SCAN", "starting_structure": "a calculated one from the Alexandria database"}, "ground_state": {"method": "r²SCAN", "program": "dft", "energy_above_hull_meV_per_atom": 44, "magnetic_order": "none"}, "notes_on_the_results": {"notes": ["Every transition is moved up by 0.68 eV, which makes the least direct gap 2.09 eV, as in HSE06. The band gap in HSE06 is 1.53 eV, and without phonons nothing is absorbed between the two.", "The transition across r²SCAN's least direct gap, at a point near k = (0.15, 0.43, 0), is weak: its Kane energy 2|p|²/m is 0.55 eV, as a mean over polarisations (0.10 along a, 1.6 along b and 0.00 along c). The first transition at that point whose mean Kane energy is 1 eV or more lies 1.34 eV higher.", "Some polarisation reaches 1 per μm at 2.09 eV, and at 2.30 eV all of them do, a spread of 0.21 eV. By axis, it is first reached at 2.19 eV along a, 2.09 eV along b and 2.30 eV along c.", "Up to 9 eV, the mean ε₂, smoothed by 0.1 eV, has peaks of 23 at 3.4 eV and 22 at 4.2 eV.", "Light of 589 nm lies above the direct gap, so the index there is the real part of a complex one, which we haven't tested and which can change fast with the wavelength. The mean index rises by 0.4139 from 656 to 486 nm, for an Abbe number of 8.7, which doesn't count, since the crystal absorbs at or near those wavelengths.", "Sunlight (AM1.5G) offers 28.1 mA/cm² above the band gap of 1.53 eV, of which a film 500 nm thick on a mirror, with no reflection at its front, absorbs 12.2 by direct transitions. With only the radiative loss of a perfect absorber with that gap, a film's efficiency would be 13.6%. With so indirect a gap a real film also absorbs with a phonon's help, as silicon does, and could be far more efficient.", "The remaining notes are on the crystal's structure and ground state.", "Another structure of this formula, one from the Materials Project in space group P2_13, lies 25 meV per atom below the crystal.", "At its size, the gap in r²SCAN is typically 20 to 40% too narrow, by our tests, and can be under half the real one."]}, "run_times": {"this_property": ["HSE06 single point with band energies (6 atoms, 180 k-points, bands at 10 k-points): 26 s on 16 vCPUs (AMD EPYC).", "r²SCAN single point with independent-particle optics (6 atoms, 320 k-points, 160-point k-mesh for the optics, 70 bands, k·p interpolation between the k-points): 36 s on 4 vCPUs (AMD EPYC).", "r²SCAN single point with independent-particle optics (6 atoms, 320 k-points, 1 k-point for the optics, 19 empty bands): 20 s on 4 vCPUs (AMD EPYC).", "Together these used 11 vCPU-minutes."]}}